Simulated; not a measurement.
{"property": "hyperfine couplings of a paramagnetic defect, as ESR and ENDOR would see them", "host": "rock-salt MgO", "formula": "MgO", "defect": "N on a site of O next to an interstitial H", "symbol": "N_O–H_i", "charge": 1, "spin_S": "1/2", "method": "Every coupling is calculated by DFT, and not measured, in the plane-wave PAW program VASP 6.6.1 (a patched build), with the tensors as in Szász, Hornos, Marsman and Gali (Phys. Rev. B 88, 075202). Each is under its method's name: the screened hybrid HSE06; DD-PBE0, an unscreened hybrid with a share of 1/ε∞ = 0.333 of exact exchange (with ε∞ from r²SCAN in our DFT code); the meta-GGA r²SCAN; or the GGA PBEsol. With less exact exchange a trapped carrier tends to spread further. The cell has 160 sites, on r²SCAN's lattice from our DFT code, with the Γ point alone, a cutoff of 405 eV and the PAW files H, Mg_pv, N and O. The starting structure and the spin came from an earlier search over sites, shapes and spins, in r²SCAN and HSE06 in our DFT code. HSE06 relaxed it at that spin, aiming at forces under 0.05 eV/Å. Each method was then made self-consistent at that one structure and spin, from HSE06's orbitals. The contact term includes VASP's perturbative term for the core's polarisation at N and O, which VASP finds with a GGA's potential in every method. It leaves out the frozen core's polarisation at Mg. The calculation is scalar-relativistic, with no spin–orbit coupling, and so has no g shift and no orbital term. It has no vibrations either. Nuclear spins, moments and abundances are from EasySpin's table, after Stone (IAEA INDC(NDS)-0658 and 0650).", "lab_check": "For nuclei other than transition-metal guests' own, the method passed its check against 73 measured couplings of 45 centres: HSE06's median error in a coupling's size was 7%, with 65 within 30%. DD-PBE0's was 7%, r²SCAN's 10% and PBEsol's 19%. HSE06's median error in 16 measured quadrupole couplings' sizes was 8%, and 58 of 71 centres had the point group of their source's model. Signs weren't checked, and many of the measured values were read from abstracts or from others' tables. Another 8 measured centres have no finished calculation.", "known_error": "In tests in HSE06 on a few centres, the largest coupling of the atom with the most spin changed by up to 7% in a cell twice as large (5 centres, in SiC, AlN, Si₃N₄ and HfO₂), by up to 3% with a higher cutoff and finer grids (9 centres), and by under 1% when relaxed further (10). In the first two of those tests, weaker couplings changed by up to 11% and 6%. All of those were at the Γ point. For five more centres in smaller cells of InGaZnO₄, In₂O₃ and ZnO, three of them at a mean-value point, the higher cutoff and finer grids changed none by over 4%. In narrower gaps the spin reaches further, and the errors are larger: for Se⁺ in Si, in PBEsol, 512 sites on a mesh changed the nearest Si's coupling by about 20%, and a weaker one by over a factor of two. Each PAW file was tested on a few small radicals or free ions, against all-electron X2C in PySCF in the same functional, with the coupling's operator by our own code. Each isotope below has VASP's error in a for the worst test with s-like spin, and for the worst with pure p or d spin, whose a comes from polarisation alone, where there was such a test. Those errors are percentages of the all-electron HSE06 value, and a positive one lies on the side away from zero. With p or d spin, much of r²SCAN's and PBEsol's difference from HSE06 in a is this error in the core's treatment, so b and the atoms' spins compare the functionals more fairly. The field gradients weren't tested in that way. Quadrupole couplings of B, Zn, Ga, Ge and In may be somewhat off. Searching 61 defects again, with three times the random moves, found a lower state at 7 of their 183 stable charges (4%).", "definitions": "Couplings are for H = S·A·I, with the state's whole spin S, and include the sign of the isotope's magnetic moment. The isotropic part a is the contact term. The axial part b is half of the dipolar principal value of largest size, so an axial tensor has a + 2b along its axis and a − b across it. At g = 2, 28.0 MHz splits a line by 1 mT. Vzz is the electric field gradient's principal value of largest size, and η is |Vxx − Vyy|/|Vzz|. In the methods other than HSE06, b and Vzz are from the principal values whose axes lie nearest to HSE06's. An atom's spin is the net spin, in electrons, of all the space that is nearer to it than to any other atom, so a vacancy's is shared among its neighbours. The parts by angular momentum are those within its PAW sphere, which misses much of a diffuse orbital and can take in some of a neighbour's. Places are in Å from the defect's middle. They and the axes are in the Cartesian frame of the primitive cell below. A small v is a vacancy.", "structure_in_HSE06": {"in_words": "One H lies between the sites, with 1 N at 1.02 Å, 3 Mg at 1.89 to 1.94 Å and 3 O at 2.15 to 2.23 Å. One N lies on a 6-fold site of O, with 1 H at 1.02 Å and 6 Mg at 2.17 to 2.30 Å. Those two atoms are 1.02 Å apart.", "atoms_as_element_x_y_z_spin": ["H 0.30 -0.29 0.29 0.05", "N -0.30 0.29 -0.29 0.69", "Mg 1.95 0.36 -0.36 0.00", "Mg -0.38 0.30 2.00 0.01", "Mg -0.38 -2.00 -0.30 0.01", "O 1.75 0.29 1.78 0.02", "O 1.75 -1.78 -0.29 0.02", "Mg -2.48 0.28 -0.28 0.00", "Mg -0.30 0.32 -2.49 0.01", "Mg -0.30 2.49 -0.32 0.01", "O -0.33 -1.80 1.80 0.00", "Mg 1.78 -1.81 1.81 0.00", "O -0.32 -1.78 -2.36 0.06", "O -0.32 2.36 1.78 0.06"]}, "spin_on_all_atoms_by_element": {"HSE06": {"H": 0.04, "Mg": 0.02, "N": 0.69, "O": 0.25}, "DD-PBE0": {"H": 0.05, "Mg": 0.02, "N": 0.73, "O": 0.2}, "r²SCAN": {"H": 0.04, "Mg": 0.01, "N": 0.62, "O": 0.33}, "PBEsol": {"H": 0.03, "Mg": 0.01, "N": 0.49, "O": 0.47}}, "isotopes": {"¹⁴N": {"I": "1", "γ/2π_MHz/T": 3.078, "Q_barn": 0.02044, "natural_abundance_percent": 99.632, "tests_on_radicals": {"with s-like spin": {"all_electron_a_in_HSE06_MHz": 127, "VASP's_error_percent": {"HSE06": 2, "r²SCAN": 13, "PBEsol": 5}}, "with pure p spin": {"all_electron_a_in_HSE06_MHz": 26.2, "VASP's_error_percent": {"HSE06": 6, "r²SCAN": 67, "PBEsol": 22}}, "VASP's_error_in_b_in_HSE06_percent": 3}}, "¹H": {"I": "1/2", "γ/2π_MHz/T": 42.577, "natural_abundance_percent": 99.9885, "tests_on_radicals": {"with s-like spin": {"all_electron_a_in_HSE06_MHz": 1440, "VASP's_error_percent": {"HSE06": 0, "r²SCAN": 1, "PBEsol": 0}}}}, "¹⁷O": {"I": "5/2", "γ/2π_MHz/T": -5.774, "Q_barn": -0.0256, "natural_abundance_percent": 0.038, "tests_on_radicals": {"with s-like spin": {"all_electron_a_in_HSE06_MHz": -275, "VASP's_error_percent": {"HSE06": 3, "r²SCAN": 15, "PBEsol": 6}}, "with pure p spin": {"all_electron_a_in_HSE06_MHz": -58.8, "VASP's_error_percent": {"HSE06": 5, "r²SCAN": 69, "PBEsol": 19}}, "VASP's_error_in_b_in_HSE06_percent": 2}}, "²⁵Mg": {"I": "5/2", "γ/2π_MHz/T": -2.608, "Q_barn": 0.199, "natural_abundance_percent": 10.0, "tests_on_radicals": {"with s-like spin": {"all_electron_a_in_HSE06_MHz": -177, "VASP's_error_percent": {"HSE06": 0, "r²SCAN": -6, "PBEsol": 0}}, "VASP's_error_in_b_in_HSE06_percent": 1}}}, "about_the_shells": "No symmetry was imposed on the runs. The approximate point group has those of the crystal's operations that keep the nearby atoms within 0.07 Å (0.2 Å in a flexible network, if its bonds match), and the main spins and their couplings within 15%, in HSE06 or on a mesh if one was run. Spins and tensors are averaged over it, since the supercell and its k-point often have less symmetry than the defect. Where they split like nuclei by more than that, the group found is too low. A shell is the nuclei of one element that lie about as far from the defect's middle and whose principal values match within about 5% of the largest, by symmetry or by chance. Its values are their mean, and its place, neighbours and axis are those of one of them. Only the defect's own atoms, those with the most spin and the most strongly coupled are given, and none that lies nearly as close to the defect's image in the next cell. The values are for one frozen structure, whose spin can be gathered on fewer atoms than ESR finds. A real centre that hops or tunnels between like distortions shows their average, and one on another of the host's sites may differ.", "approximate_point_group": "Cs", "shells": [{"nucleus": "¹⁴N", "count": 1, "role": "the defect's own and the one with the most spin in HSE06", "place_Å": "-0.30 0.29 -0.29", "neighbours": "1 H at 1.02 Å and 6 Mg at 2.17 to 2.30 Å", "spin_on_each_atom": {"HSE06": 0.69, "DD-PBE0": 0.727, "r²SCAN": 0.621, "PBEsol": 0.49}, "spin_in_its_sphere_in_HSE06": {"s": 0.016, "p": 0.487}, "isotropic_a_MHz": {"HSE06": 18.5, "DD-PBE0": 20.1, "r²SCAN": 36.6, "PBEsol": 11.0}, "core's_part_of_a_in_HSE06_MHz": -35.0, "axial_b_MHz": {"HSE06": 35.7, "DD-PBE0": 37.4, "r²SCAN": 32.9, "PBEsol": 25.1}, "principal_values_in_HSE06_MHz": [89.9, -17.5, -16.9], "axis_of_b_in_HSE06": "0.00 0.71 0.71", "quadrupole_coupling_eQVzz/h_MHz": {"HSE06": -5.53, "DD-PBE0": -5.73, "r²SCAN": -5.21, "PBEsol": -4.24}, "η_in_HSE06": 0.77}, {"nucleus": "¹H", "count": 1, "role": "the defect's own", "place_Å": "0.30 -0.29 0.29", "from_the_nearest_atom_with_the_most_spin_Å": 1.02, "neighbours": "1 N at 1.02 Å and 3 Mg at 1.89 to 1.94 Å", "spin_on_each_atom": {"HSE06": 0.045, "DD-PBE0": 0.048, "r²SCAN": 0.037, "PBEsol": 0.033}, "spin_in_its_sphere_in_HSE06": {"s": -0.011, "p": 0.007}, "isotropic_a_MHz": {"HSE06": -44.3, "DD-PBE0": -48.6, "r²SCAN": -40.9, "PBEsol": -27.2}, "axial_b_MHz": {"HSE06": 24.2, "DD-PBE0": 25.4, "r²SCAN": 22.1, "PBEsol": 17.5}, "principal_values_in_HSE06_MHz": [-89.6, -47.4, 4.01]}, {"nucleus": "¹⁷O", "count": 2, "place_Å": "-0.32 -1.78 -2.36", "from_the_nearest_atom_with_the_most_spin_Å": 2.93, "neighbours": "6 Mg at 2.07 to 2.16 Å", "spin_on_each_atom": {"HSE06": 0.062, "DD-PBE0": 0.054, "r²SCAN": 0.071, "PBEsol": 0.078}, "spin_in_its_sphere_in_HSE06": {"s": 0.002, "p": 0.055}, "isotropic_a_MHz": {"HSE06": -8.66, "DD-PBE0": -9.87, "r²SCAN": -11.4, "PBEsol": -4.69}, "core's_part_of_a_in_HSE06_MHz": 8.98, "axial_b_MHz": {"HSE06": -10.8, "DD-PBE0": -9.61, "r²SCAN": -12.1, "PBEsol": -12.4}, "principal_values_in_HSE06_MHz": [-30.2, 2.13, 2.12], "axis_of_b_in_HSE06": "0.00 0.71 0.70", "quadrupole_coupling_eQVzz/h_MHz": {"HSE06": -1.2, "DD-PBE0": -1.07, "r²SCAN": -1.3, "PBEsol": -1.29}, "η_in_HSE06": 0.54}, {"nucleus": "¹⁷O", "count": 2, "place_Å": "1.75 -1.78 -0.29", "from_the_nearest_atom_with_the_most_spin_Å": 2.91, "neighbours": "6 Mg at 2.10 to 2.16 Å and 1 H at 2.15 Å", "spin_on_each_atom": {"HSE06": 0.021, "DD-PBE0": 0.017, "r²SCAN": 0.027, "PBEsol": 0.034}, "spin_in_its_sphere_in_HSE06": {"p": 0.018}, "isotropic_a_MHz": {"HSE06": -2.47, "DD-PBE0": -2.77, "r²SCAN": -3.72, "PBEsol": -1.64}, "core's_part_of_a_in_HSE06_MHz": 3.02, "axial_b_MHz": {"HSE06": -3.91, "DD-PBE0": -3.4, "r²SCAN": -4.78, "PBEsol": -5.48}, "principal_values_in_HSE06_MHz": [-10.3, 1.49, 1.4], "axis_of_b_in_HSE06": "0.72 -0.69 -0.05", "quadrupole_coupling_eQVzz/h_MHz": {"HSE06": 0.74, "DD-PBE0": 0.72, "r²SCAN": 0.77, "PBEsol": 0.8}, "η_in_HSE06": 0.69}, {"nucleus": "¹⁷O", "count": 2, "place_Å": "-2.40 2.38 -0.29", "from_the_nearest_atom_with_the_most_spin_Å": 2.96, "neighbours": "6 Mg at 2.10 to 2.12 Å", "spin_on_each_atom": {"HSE06": 0.011, "DD-PBE0": 0.009, "r²SCAN": 0.015, "PBEsol": 0.02}, "spin_in_its_sphere_in_HSE06": {"p": 0.009}, "isotropic_a_MHz": {"HSE06": -0.72, "DD-PBE0": -0.88, "r²SCAN": -1.33, "PBEsol": -0.41}, "core's_part_of_a_in_HSE06_MHz": 1.59, "axial_b_MHz": {"HSE06": -2.21, "DD-PBE0": -1.93, "r²SCAN": -2.78, "PBEsol": -3.32}, "principal_values_in_HSE06_MHz": [-5.14, 1.51, 1.46], "axis_of_b_in_HSE06": "0.71 -0.70 -0.06", "quadrupole_coupling_eQVzz/h_MHz": {"HSE06": 0.3, "DD-PBE0": 0.3, "r²SCAN": 0.33, "PBEsol": 0.36}, "η_in_HSE06": 0.65}, {"nucleus": "¹⁷O", "count": 2, "place_Å": "-2.42 0.29 1.83", "from_the_nearest_atom_with_the_most_spin_Å": 3.0, "neighbours": "6 Mg at 2.05 to 2.12 Å", "spin_on_each_atom": {"HSE06": 0.01, "DD-PBE0": 0.008, "r²SCAN": 0.014, "PBEsol": 0.019}, "spin_in_its_sphere_in_HSE06": {"p": 0.009}, "isotropic_a_MHz": {"HSE06": -0.41, "DD-PBE0": -0.57, "r²SCAN": -1.05, "PBEsol": -0.11}, "core's_part_of_a_in_HSE06_MHz": 1.54, "axial_b_MHz": {"HSE06": -2.14, "DD-PBE0": -1.88, "r²SCAN": -2.71, "PBEsol": -3.25}, "principal_values_in_HSE06_MHz": [-4.69, 1.75, 1.7], "axis_of_b_in_HSE06": "0.71 -0.07 -0.70", "quadrupole_coupling_eQVzz/h_MHz": {"HSE06": -0.23, "DD-PBE0": -0.23, "r²SCAN": -0.25, "PBEsol": -0.31}, "η_in_HSE06": 0.7}, {"nucleus": "¹⁷O", "count": 2, "place_Å": "1.80 2.41 -0.30", "from_the_nearest_atom_with_the_most_spin_Å": 2.99, "neighbours": "6 Mg at 2.05 to 2.12 Å", "spin_on_each_atom": {"HSE06": 0.009, "DD-PBE0": 0.008, "r²SCAN": 0.013, "PBEsol": 0.017}, "spin_in_its_sphere_in_HSE06": {"p": 0.009}, "isotropic_a_MHz": {"HSE06": -0.19, "DD-PBE0": -0.36, "r²SCAN": -0.72, "PBEsol": 0.11}, "core's_part_of_a_in_HSE06_MHz": 1.43, "axial_b_MHz": {"HSE06": -2.01, "DD-PBE0": -1.78, "r²SCAN": -2.5, "PBEsol": -2.98}, "principal_values_in_HSE06_MHz": [-4.2, 1.85, 1.8], "axis_of_b_in_HSE06": "0.72 0.69 0.06", "quadrupole_coupling_eQVzz/h_MHz": {"HSE06": -0.26, "DD-PBE0": -0.26, "r²SCAN": -0.24, "PBEsol": -0.23}, "η_in_HSE06": 0.5}, {"nucleus": "²⁵Mg", "count": 2, "place_Å": "-0.38 -2.00 -0.30", "from_the_nearest_atom_with_the_most_spin_Å": 2.29, "neighbours": "1 H at 1.94 Å, 5 O at 1.96 to 2.14 Å and 1 N at 2.29 Å", "spin_on_each_atom": {"HSE06": 0.005, "DD-PBE0": 0.006, "r²SCAN": 0.004, "PBEsol": 0.004}, "spin_in_its_sphere_in_HSE06": {"s": -0.001, "p": 0.001, "d": 0.002}, "isotropic_a_MHz": {"HSE06": 2.65, "DD-PBE0": 2.41, "r²SCAN": 2.52, "PBEsol": 1.75}, "axial_b_MHz": {"HSE06": -0.63, "DD-PBE0": -0.68, "r²SCAN": -0.55, "PBEsol": -0.43}, "principal_values_in_HSE06_MHz": [3.29, 3.27, 1.39], "axis_of_b_in_HSE06": "0.02 1.00 0.10", "quadrupole_coupling_eQVzz/h_MHz": {"HSE06": 2.92, "DD-PBE0": 3.25, "r²SCAN": 2.37, "PBEsol": 1.77}, "η_in_HSE06": 0.09}], "agreement_between_methods": {"about": "Each is against HSE06. The overlap is 1 − Σ|s − s′|/Σ(|s| + |s′|) over all atoms, and is 1 where their spins are the same. The counts and the mean are over the shells above that have a principal value of 5 MHz or more in HSE06, and the mean is of the changes' sizes, in the principal value whose axis lies nearest to that of HSE06's largest.", "DD-PBE0": {"overlap_of_the_atoms'_spins": 0.96, "shells_with_the_same_sign_of_a": "5 of 5", "same_strongest_shell": false, "mean_change_in_the_largest_principal_value_percent": 6}, "r²SCAN": {"overlap_of_the_atoms'_spins": 0.92, "shells_with_the_same_sign_of_a": "5 of 5", "same_strongest_shell": true, "mean_change_in_the_largest_principal_value_percent": 20}, "PBEsol": {"overlap_of_the_atoms'_spins": 0.79, "shells_with_the_same_sign_of_a": "5 of 5", "same_strongest_shell": true, "mean_change_in_the_largest_principal_value_percent": 25}}, "host_crystal": {"space_group": "Fm-3m", "primitive_cell_Å": ["2.1019 -2.1019 0.0000", "-2.1019 0.0000 -2.1019", "2.1019 2.1019 0.0000"], "supercell_matrix": [[1, 4, 5], [-1, -2, 3], [3, -2, -1]], "nearest_image_Å": 12.6}, "run_times": ["a rough start in PBEsol or PBEsol+U, an HSE06 relaxation, and the couplings in HSE06 and then in the three other methods, in VASP (161 atoms): 4,658 s on 16 vCPUs (AMD EPYC)."]}